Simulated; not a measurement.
{"material": "amorphous SiO₂/largely crystalline HfO₂ with an oxide layer of Te, at 10.9×10¹⁴ cations/cm²", "family": "thinner and thicker dipole layers between amorphous silica and largely crystalline hafnia", "design": {"dopant": "Te", "codopant": null, "share": 50, "cations": 12}, "added_cations_1e14_per_cm2": {"Te": 10.88}, "method": "Learned potentials made this structure. NEP89 quenched the two films, and PET-MAD relaxed them, and then, with every mass set to 25 u, melted the middle of the stack at 5000 K, held it at 3200 K for 4.5 ps, cooled it to 1400 K in 9 ps and then to 100 K, and relaxed it. r²SCAN at 500 eV (PAW, Γ point, dipole correction) then relaxed it for up to 12 steps, towards 0.12 eV/Å. Atoms tagged 0 stayed where the potentials put them, and those tagged 2 moved as one body. The undoped stacks' and crystalline oxides' values were calculated beforehand in the DFT code, with the same PAW files. A threshold shift is the vacuum step of a blank, which is the same stack with a layer of HfO₂, less this stack's. The blank's layer has as many cations as this one. What HSE06 adds to the blank is taken from a blank with eight. No cell was tested for whether bonds still join the silica to the hafnia.", "check_against_measurements": "At this dose the method failed its check. With La, Al and Y, mean shifts from the blank were 0.37 V off, where predicting no shift gives 0.29, though the three came out in the measured order. From the stack with no layer, which wasn't the check's zero, they were 0.20 V off. The measured values were interpolated or scaled from other doses, and the other elements and quantities are unchecked at this one. No measured shift was compared for Te.", "limits": "There is no silicon channel, gate metal or fixed charge, and the layer was put at the interface by hand. The potentials have no explicit long-range electrostatics. PET-MAD's energies favour large dipoles more than r²SCAN's do, so it probably exaggerates differences between layers. The slab's free faces can set its gap. The melt's height is fixed by an assumed volume for each oxide, which the added thickness mostly repeats.", "note": "This is one small glass. Its step scatters from glass to glass by 0.6 to 1.2 V, depending on the layer, so only the mean of many is a prediction. A state's shares are as the DFT code divides it among the atoms, and another division would give other shares.", "zero_of_the_shifts": "The blank only adds HfO₂ to HfO₂, which should shift nothing, yet its vacuum step lies 0.41 ± 0.05 V from that of the stack with no layer, for an unknown cause. So the zero of these shifts is unsure by about that much, and those from the blank were mostly more negative than the measured ones.", "threshold_shift_of_all_cells_V": {"mean": -0.941, "standard_error": 0.08, "cells": 128, "mean_from_the_stack_with_no_layer": -0.531}, "r2SCAN": {"vacuum_step_hafnia_less_silica_eV": -1.579, "slab_gap_eV": 2.965, "highest_filled_state_shares": {"O": 0.78, "Si": 0.03, "Hf": 0.0, "Te": 0.19}, "lowest_empty_state_shares": {"O": 0.44, "Si": 0.02, "Hf": 0.02, "Te": 0.52}, "threshold_shift_V": 0.51, "largest_force_left_eV_per_angstrom": 0.582, "dopants": {"Te": {"effective_coordination_number": 3.42, "oxygen_bond_angstrom": 1.941, "share_of_its_oxygens_on_Si": 0.4, "share_of_its_oxygens_on_Hf": 0.31}}, "Si_O_Si_bridges": 40, "oxygens_on_one_Si": 16, "O_O_bonds": 0}, "HSE06_on_that_structure": {"vacuum_step_hafnia_less_silica_eV": -1.71, "slab_gap_eV": 3.854}, "structure_from_the_learned_potentials": {"cell_angstrom": [10.5, 10.5, 32.0], "elements": "O O Si O Si O Si O O O O Si O Si O O Si O O O O O O Si O O O O Si O O O Si Si Si O O Si O O Si O Si O O Si Si O O Si O Si Si O Si Si O O O O O O O O O O O Si O O Si Si O O Hf Hf O O O Hf Hf O O O O Hf Hf O Hf O Hf Hf O O O O O O O Hf Hf O O O O O O O O O Hf Hf O O O Hf Hf O O Hf O Hf O O O O Hf O Hf Hf O Hf Hf O O O O O Hf O Hf O O O O O O O Te O Te O O Te Te O O Te O O O Te O O Te Te Te Te O O O Te O Te O O O O O O", "tags": "000011001110110101010000001100001000010110110011101011110100011001001010111221221112122122212111212211112111122112121222212221112221122212121221111111111111111111111111111111111111", "positions_angstrom": [[2.664, 7.051, 7.636], [5.564, 3.476, 8.108], [6.219, 0.589, 7.137], [2.446, 10.055, 9.047], [3.916, 2.988, 12.003], [6.754, 9.7, 10.032], [6.163, 3.412, 6.607], [1.375, 8.033, 5.603], [7.564, 8.604, 12.326], [7.077, 6.987, 10.353], [1.83, 1.704, 14.869], [8.824, 4.387, 7.425], [3.454, 4.443, 12.601], [5.069, 0.902, 14.009], [7.292, 1.156, 8.25], [0.757, 3.393, 13.025], [5.41, 6.345, 6.114], [3.592, 7.217, 9.922], [6.736, 7.254, 5.804], [0.989, 8.668, 10.568], [0.376, 8.959, 7.855], [8.032, 5.595, 8.105], [9.531, 3.603, 8.665], [0.558, 3.048, 8.687], [3.46, 4.846, 8.686], [6.916, 9.828, 6.403], [6.152, 4.818, 13.289], [7.95, 1.427, 10.741], [0.179, 8.973, 6.256], [4.008, 6.889, 5.419], [3.392, 2.081, 8.708], [5.607, 4.732, 5.79], [1.066, 2.524, 11.668], [7.649, 8.38, 6.595], [3.836, 6.4, 8.563], [9.908, 4.815, 6.284], [5.872, 1.86, 6.14], [7.394, 9.833, 13.361], [5.21, 6.528, 7.712], [9.643, 7.279, 9.613], [8.803, 1.613, 12.092], [7.77, 8.082, 8.205], [5.409, 6.574, 17.709], [1.992, 4.316, 15.046], [9.162, 8.438, 5.957], [3.307, 0.58, 8.085], [8.145, 6.857, 9.132], [2.599, 2.026, 11.828], [10.375, 1.449, 11.688], [0.934, 4.253, 6.179], [6.144, 6.771, 19.144], [4.21, 3.451, 8.971], [7.852, 0.307, 9.575], [3.679, 10.457, 14.104], [10.346, 8.771, 9.375], [6.566, 8.418, 11.025], [0.987, 2.714, 5.557], [4.604, 3.3, 10.57], [1.383, 4.032, 7.708], [1.86, 5.415, 5.546], [4.829, 0.07, 7.833], [1.046, 3.233, 10.215], [9.29, 10.015, 9.565], [2.594, 0.757, 6.63], [7.766, 3.491, 6.625], [8.58, 0.421, 13.169], [0.278, 0.039, 5.75], [2.464, 6.873, 6.016], [5.045, 8.411, 11.495], [0.528, 1.597, 7.939], [1.03, 3.113, 14.587], [1.073, 1.298, 6.409], [4.869, 3.325, 22.858], [10.2, 3.667, 22.852], [8.813, 5.409, 22.508], [2.507, 8.748, 26.16], [1.036, 8.751, 24.766], [7.638, 7.06, 22.729], [9.007, 8.759, 24.559], [2.509, 1.746, 26.159], [8.965, 8.702, 22.399], [10.201, 0.046, 22.863], [2.338, 3.731, 22.704], [1.361, 10.499, 26.58], [0.497, 8.237, 17.463], [2.508, 5.244, 26.157], [10.424, 3.497, 25.044], [1.281, 7.252, 14.728], [7.761, 5.249, 26.144], [3.806, 6.996, 26.53], [5.171, 6.998, 25.054], [3.718, 1.603, 22.406], [3.804, 10.497, 26.535], [7.515, 1.826, 20.76], [1.956, 4.161, 17.735], [2.116, 1.909, 20.992], [9.008, 1.748, 24.562], [0.083, 5.664, 16.513], [1.039, 5.246, 24.761], [5.168, 10.498, 25.057], [3.735, 5.333, 22.38], [7.788, 8.568, 20.596], [4.788, 10.5, 23.019], [10.138, 6.923, 22.903], [3.753, 8.752, 24.574], [7.69, 10.422, 22.355], [3.336, 10.406, 16.824], [8.178, 5.56, 20.577], [5.24, 10.366, 18.784], [6.283, 8.749, 24.761], [5.172, 3.497, 25.054], [9.405, 9.121, 18.982], [7.659, 3.592, 22.559], [6.285, 1.746, 24.767], [8.789, 7.086, 18.151], [10.426, 6.998, 25.043], [3.735, 8.659, 22.45], [9.058, 7.001, 26.512], [6.615, 10.496, 26.579], [7.76, 8.749, 26.146], [9.011, 5.25, 24.559], [6.333, 7.119, 21.197], [1.361, 3.498, 26.581], [9.056, 0.001, 26.522], [3.757, 1.745, 24.573], [2.536, 10.148, 21.81], [0.769, 0.175, 21.017], [10.294, 8.857, 20.873], [7.762, 1.747, 26.15], [10.423, 0.001, 25.047], [3.805, 3.494, 26.53], [6.602, 10.476, 20.506], [8.687, 1.751, 22.425], [6.285, 5.249, 24.76], [6.616, 3.502, 26.575], [1.363, 6.995, 26.575], [5.02, 7.039, 22.98], [9.056, 3.5, 26.515], [7.654, 5.238, 18.642], [3.757, 5.244, 24.574], [6.173, 3.323, 21.14], [1.039, 1.749, 24.765], [6.617, 7.0, 26.574], [4.799, 8.028, 17.212], [4.004, 6.103, 14.882], [5.031, 1.601, 20.905], [8.828, 5.595, 13.972], [8.388, 3.053, 12.714], [9.729, 2.286, 17.234], [4.066, 5.652, 17.925], [3.804, 9.335, 18.298], [7.415, 9.348, 14.902], [7.894, 10.469, 18.957], [4.562, 5.939, 13.144], [1.958, 5.83, 16.18], [8.148, 1.588, 16.411], [4.776, 2.256, 13.157], [7.173, 10.371, 16.582], [5.162, 8.783, 20.996], [6.564, 5.801, 16.911], [2.729, 6.973, 21.937], [9.635, 7.438, 16.439], [1.162, 9.654, 13.371], [8.944, 9.53, 16.891], [3.634, 3.89, 18.589], [1.032, 3.498, 21.324], [0.824, 7.827, 12.933], [7.753, 4.175, 14.194], [5.784, 1.141, 15.414], [8.94, 3.81, 17.901], [5.462, 5.288, 21.316], [3.092, 8.894, 10.731], [5.991, 0.041, 13.008], [2.102, 10.315, 15.115], [6.27, 3.914, 19.19], [10.166, 1.961, 21.038], [2.565, 7.502, 12.29], [3.178, 4.391, 20.34], [0.334, 0.039, 19.084], [10.144, 3.005, 15.461]]}, "structure_after_r2SCAN": {"cell_angstrom": [10.5, 10.5, 32.0], "elements": "O O Si O Si O Si O O O O Si O Si O O Si O O O O O O Si O O O O Si O O O Si Si Si O O Si O O Si O Si O O Si Si O O Si O Si Si O Si Si O O O O O O O O O O O Si O O Si Si O O Hf Hf O O O Hf Hf O O O O Hf Hf O Hf O Hf Hf O O O O O O O Hf Hf O O O O O O O O O Hf Hf O O O Hf Hf O O Hf O Hf O O O O Hf O Hf Hf O Hf Hf O O O O O Hf O Hf O O O O O O O Te O Te O O Te Te O O Te O O O Te O O Te Te Te Te O O O Te O Te O O O O O O", "tags": "000011001110110101010000001100001000010110110011101011110100011001001010111221221112122122212111212211112111122112121222212221112221122212121221111111111111111111111111111111111111", "positions_angstrom": [[2.664, 7.051, 7.636], [5.564, 3.476, 8.108], [6.219, 0.589, 7.137], [2.446, 10.055, 9.047], [3.948, 3.079, 12.0], [6.741, 9.709, 10.03], [6.163, 3.412, 6.607], [1.375, 8.033, 5.603], [7.623, 8.644, 12.278], [7.11, 6.98, 10.347], [1.922, 2.072, 14.855], [8.824, 4.387, 7.425], [3.551, 4.539, 12.616], [5.119, 0.967, 13.888], [7.292, 1.156, 8.25], [0.745, 3.572, 12.987], [5.41, 6.345, 6.114], [3.521, 7.203, 9.933], [6.736, 7.254, 5.804], [0.991, 8.756, 10.558], [0.376, 8.959, 7.855], [8.032, 5.595, 8.105], [9.531, 3.603, 8.665], [0.558, 3.048, 8.687], [3.46, 4.846, 8.686], [6.916, 9.828, 6.403], [6.329, 5.099, 13.019], [7.949, 1.462, 10.716], [0.179, 8.973, 6.256], [4.008, 6.889, 5.419], [3.392, 2.081, 8.708], [5.607, 4.732, 5.79], [1.075, 2.642, 11.688], [7.649, 8.38, 6.595], [3.836, 6.4, 8.563], [9.908, 4.815, 6.284], [5.872, 1.86, 6.14], [7.414, 9.884, 13.28], [5.21, 6.528, 7.712], [9.668, 7.295, 9.598], [8.795, 1.713, 12.057], [7.77, 8.082, 8.205], [5.654, 7.299, 17.574], [1.8, 4.728, 14.986], [9.162, 8.438, 5.957], [3.307, 0.58, 8.085], [8.171, 6.858, 9.128], [2.608, 2.148, 11.889], [10.374, 1.578, 11.701], [0.934, 4.253, 6.179], [6.438, 7.524, 18.98], [4.21, 3.451, 8.971], [7.84, 0.316, 9.578], [3.696, 10.655, 14.095], [10.344, 8.796, 9.37], [6.581, 8.404, 11.007], [0.987, 2.714, 5.557], [4.616, 3.336, 10.557], [1.383, 4.032, 7.708], [1.86, 5.415, 5.546], [4.829, 0.07, 7.833], [1.08, 3.266, 10.195], [9.28, 10.031, 9.565], [2.594, 0.757, 6.63], [7.766, 3.491, 6.625], [8.553, 0.528, 13.14], [0.278, 0.039, 5.75], [2.464, 6.873, 6.016], [5.073, 8.32, 11.49], [0.528, 1.597, 7.939], [0.986, 3.404, 14.576], [1.073, 1.298, 6.409], [5.179, 4.115, 22.673], [10.518, 4.427, 22.595], [9.103, 6.169, 22.311], [2.806, 9.539, 25.953], [1.335, 9.542, 24.559], [7.952, 7.83, 22.444], [9.306, 9.55, 24.352], [2.808, 2.537, 25.952], [9.261, 9.486, 22.184], [10.508, 0.831, 22.652], [2.61, 4.572, 22.485], [1.66, 11.29, 26.374], [0.728, 8.82, 17.445], [2.807, 6.035, 25.95], [10.724, 4.288, 24.837], [1.169, 7.824, 14.823], [8.06, 6.041, 25.937], [4.105, 7.788, 26.323], [5.47, 7.79, 24.847], [4.053, 2.387, 22.191], [4.104, 11.288, 26.328], [7.854, 2.71, 20.553], [2.448, 4.638, 17.655], [2.419, 2.669, 20.844], [9.307, 2.54, 24.355], [0.319, 6.127, 16.844], [1.338, 6.038, 24.554], [5.468, 11.289, 24.85], [4.04, 6.123, 22.176], [8.072, 9.373, 20.348], [5.084, 11.291, 22.811], [10.425, 7.693, 22.69], [4.052, 9.543, 24.367], [8.008, 11.237, 22.102], [3.481, 11.084, 16.788], [8.421, 5.981, 20.383], [5.579, 11.133, 18.584], [6.582, 9.541, 24.554], [5.471, 4.289, 24.847], [9.781, 9.809, 18.764], [7.966, 4.344, 22.515], [6.584, 2.538, 24.56], [9.048, 7.692, 18.107], [10.725, 7.79, 24.836], [4.035, 9.453, 22.254], [9.357, 7.793, 26.305], [6.914, 11.288, 26.372], [8.059, 9.541, 25.939], [9.31, 6.042, 24.352], [6.588, 7.979, 20.974], [1.66, 4.29, 26.374], [9.355, 0.792, 26.315], [4.056, 2.536, 24.366], [2.851, 10.916, 21.58], [1.092, 0.929, 20.802], [10.589, 9.607, 20.692], [8.062, 2.538, 25.943], [10.722, 0.792, 24.84], [4.104, 4.285, 26.323], [6.972, 11.345, 20.255], [9.03, 2.547, 22.213], [6.584, 6.041, 24.553], [6.915, 4.293, 26.368], [1.662, 7.787, 26.368], [5.32, 7.87, 22.783], [9.355, 4.291, 26.308], [7.951, 5.931, 18.413], [4.056, 6.036, 24.366], [6.524, 4.186, 21.06], [1.338, 2.541, 24.558], [6.916, 7.792, 26.366], [4.978, 8.721, 17.094], [4.318, 5.822, 15.048], [5.387, 2.433, 20.71], [9.005, 5.674, 13.881], [8.372, 3.166, 12.644], [9.514, 2.583, 17.252], [4.369, 6.321, 17.872], [4.094, 10.094, 18.217], [7.48, 9.43, 14.837], [8.401, 11.369, 18.792], [4.632, 5.988, 13.271], [2.188, 5.978, 16.349], [7.985, 2.027, 16.285], [4.896, 2.353, 13.088], [7.319, 10.654, 16.368], [5.451, 9.626, 20.795], [6.806, 6.529, 16.764], [3.061, 7.749, 21.683], [10.01, 7.885, 16.372], [1.204, 10.13, 13.373], [9.227, 10.16, 16.656], [4.349, 4.496, 18.513], [1.358, 4.265, 21.08], [0.753, 8.296, 13.029], [7.81, 4.36, 14.077], [5.947, 1.182, 15.239], [8.808, 4.254, 17.684], [5.821, 6.114, 21.202], [3.081, 8.906, 10.72], [5.978, 0.023, 12.91], [2.122, 10.7, 15.111], [6.301, 4.721, 19.006], [10.501, 2.723, 20.793], [2.455, 7.766, 12.426], [3.705, 4.999, 20.187], [0.758, 0.676, 18.87], [10.127, 3.201, 15.454]]}, "run_times": ["melt and quench of 2 cells with the learned potential PET-MAD, 64 runs (180 atoms): 2,871 to 10,060 s each on 4 vCPUs (AMD EPYC, Intel Xeon).", "r²SCAN relaxation, 128 runs (180 atoms): 181 to 1,734 s each on 16 vCPUs (AMD EPYC, Intel Xeon).", "HSE06 single point, 4 runs (180 atoms): 1,315 to 2,470 s each on 16 vCPUs (Intel Xeon)."]}